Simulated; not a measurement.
{"formula": "AuSeBr", "space_group": "Pnma", "property": "electric field gradients and quadrupole couplings", "method": {"name": "r²SCAN+rVV10", "program": "dft", "known_error": "These runs use's own PAW data, which differ from the ground state's."}, "notes": ["The gradients are for atoms at rest. Vzz is the tensor's principal value of largest size. A coupling is the size of eQVzz/h, for the isotope's tabulated quadrupole moment Q (Stone, IAEA, INDC(NDS)-0833, 2021). A site's number counts its element's sites in the structure's order.", "Spin–orbit coupling is left out, which can move the gradients at and beside Au. In our tests it moved some heavy elements' by next to nothing, and Bi's in Bi₂Se₃ by over half."], "caution": "The crystal's structure or ground state is in some doubt; see the notes after the results.", "structure": {"cell": {"a": 6.8, "b": 12.202, "c": 7.477}, "sites": [["Au", "4c", 0.0855, 0.25, 0.1415], ["Au", "4c", 0.3328, 0.25, 0.7496], ["Se", "8d", 0.0825, 0.1236, 0.8842], ["Br", "8d", 0.0859, 0.1034, 0.3726]], "relaxed_in": "r²SCAN+rVV10", "starting_structure": "a measured one from the Crystallography Open Database"}, "values": {"sites": {"Au1": {"Vzz_1e21_V_per_m2": 15.0, "asymmetry": 0.36, "Vzz_axis": "along a", "isotope": "197Au", "quadrupole_coupling_size_MHz": 198, "highest_NQR_line_MHz": 101}, "Au2": {"Vzz_1e21_V_per_m2": 17.7, "asymmetry": 0.56, "Vzz_axis": "at 89° to its shortest bond (to Se)", "isotope": "197Au", "quadrupole_coupling_size_MHz": 234, "highest_NQR_line_MHz": 123}, "Se": {"Vzz_1e21_V_per_m2": 6.37, "asymmetry": 0.32}, "Br": {"Vzz_1e21_V_per_m2": 48.0, "asymmetry": 0.01, "isotope": "79Br", "quadrupole_coupling_size_MHz": 358, "highest_NQR_line_MHz": 179}}}, "ground_state": {"method": "r²SCAN+rVV10", "program": "dft", "energy_above_hull_meV_per_atom": 0, "magnetic_order": "none"}, "notes_on_the_results": {"notes": ["By Löwdin's projections in the DFT code, Au1's d orbitals hold 9.43 electrons, and dxy + dx²−y² − (dxz + dyz)/2 − dz² is −0.42, with z along the axis of Vzz; Au2's d orbitals hold 9.46 electrons, and dxy + dx²−y² − (dxz + dyz)/2 − dz² is −0.39, with z along the axis of Vzz. These counts move charge from anions to cations, so they compare only between sites with like neighbours, and to about 0.03 electron. A positive imbalance makes Vzz more positive, but uneven p orbitals, which aren't counted, often outweigh it.", "The gradient at Au1 and Au2 is less sure than the known error says. Those of linear gold(I) were 11 to 38% too small, and those of square-planar gold(III) up to 1.9 mm/s off, most of all where the measured one is near zero.", "The remaining notes are on the crystal's structure and ground state.", "In our tests on compounds of Rh, Ir, Pd, Pt or Au with oxygen or a halogen, so narrow a gap in r²SCAN+rVV10 was typically 45 to 65% narrower than HSE06's, which may itself be too wide."]}, "run_times": {"this_property": ["r²SCAN+rVV10 single point with electric field gradients (24 atoms, 72 k-points): 63 s on 4 vCPUs (Intel Xeon).", "r²SCAN+rVV10 single point (24 atoms, 72 k-points): 27 s on 16 vCPUs (AMD EPYC).", "Together these used 11 vCPU-minutes."]}}